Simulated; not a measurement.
{"material": "amorphous SiO₂/largely crystalline HfO₂ with an oxide layer of 75% Sr and 25% Ca", "family": "dipole layers between amorphous silica and largely crystalline hafnia", "design": {"dopant": "Sr", "codopant": "Ca", "share": 25}, "added_cations_1e14_per_cm2": {"Ca": 1.81, "Sr": 5.44}, "method": "Learned potentials made this structure. NEP89 quenched the two films, and PET-MAD relaxed them, and then, with every mass set to 25 u, melted the middle of the stack at 5000 K, held it at 3200 K for 4.5 ps, cooled it to 1400 K in 9 ps and then to 100 K, and relaxed it. r²SCAN at 500 eV (PAW, Γ point, dipole correction) then relaxed it for up to 12 steps, towards 0.12 eV/Å. Atoms tagged 0 stayed where the potentials put them, and those tagged 2 moved as one body. The undoped stacks' and crystalline oxides' values were calculated beforehand in the DFT code, with the same PAW files. A threshold shift is the vacuum step of a blank, which is the same stack with a layer of HfO₂, less this stack's.", "check_against_measurements": "This method missed its check: for six elements, differences between mean shifts were 0.32 V off, where 0.25 was allowed and predicting no change gives 0.44. That supports a large change's direction, and not its size. The other quantities are unchecked. No measured shift was compared for Ca. Measured with Sr alone, in other stacks: the most negative of five caps of unknown dose (Kirsch et al., Applied Physics Letters, 2008), whose shifts were 0.25 to 0.6 V in size (Sivasubramani et al., VLSI Symposium 2007).", "limits": "There is no silicon channel, gate metal or fixed charge, and the layer was put at the interface by hand. The potentials have no explicit long-range electrostatics. PET-MAD's energies favour large dipoles more than r²SCAN's do, so it probably exaggerates differences between layers. The slab's free faces can set its gap. The melt's height is fixed by an assumed volume for each oxide, which the added thickness mostly repeats.", "note": "This is one small glass. Its step scatters from glass to glass by 0.6 to 1.2 V, depending on the layer, so only the mean of many is a prediction. A state's shares are as the DFT code divides it among the atoms, and another division would give other shares.", "zero_of_the_shifts": "The blank only adds HfO₂ to HfO₂, which should shift nothing, yet its vacuum step lies 0.26 ± 0.05 V from that of the stack with no layer, for an unknown cause. So the zero of these shifts is unsure by about that much, and those from the blank were mostly more negative than the measured ones.", "threshold_shift_of_all_cells_V": {"mean": -1.085, "standard_error": 0.088, "cells": 127, "mean_from_the_stack_with_no_layer": -0.816}, "r2SCAN": {"vacuum_step_hafnia_less_silica_eV": -1.442, "slab_gap_eV": 3.644, "highest_filled_state_shares": {"O": 0.94, "Si": 0.04, "Hf": 0.0, "Sr": 0.02, "Ca": 0.0}, "lowest_empty_state_shares": {"O": 0.48, "Si": 0.0, "Hf": 0.51, "Sr": 0.0, "Ca": 0.0}, "threshold_shift_V": -0.335, "largest_force_left_eV_per_angstrom": 0.072, "dopants": {"Ca": {"effective_coordination_number": 4.3, "oxygen_bond_angstrom": 2.371, "share_of_its_oxygens_on_Si": 0.56, "share_of_its_oxygens_on_Hf": 0.44}, "Sr": {"effective_coordination_number": 5.64, "oxygen_bond_angstrom": 2.566, "share_of_its_oxygens_on_Si": 0.55, "share_of_its_oxygens_on_Hf": 0.65}}, "Si_O_Si_bridges": 39, "oxygens_on_one_Si": 19, "O_O_bonds": 0}, "structure_from_the_learned_potentials": {"cell_angstrom": [10.5, 10.5, 30.0], "elements": "O O Si O Si Si Si O O O O Si O O O O O O O Si O Si O Si O Si Si O O Si O Si O O O O O Si O O Si O Si Si O O Si O O O O Si Si O O O Si O Si O O O O O O O O Si O Si Si O O O O O Hf O O Hf Hf Hf O O Hf O O O O O Hf O O Hf Hf Hf Hf O O O O O Hf O Hf O O O Hf O O O O O O O Hf Hf Hf Hf Hf O Hf Hf O O O O O O Hf O O Hf O O O Hf O O Hf O O O Sr O Ca Ca O Sr O O Sr O Sr O O O Sr Sr", "tags": "1010111001001001011010101001001001000011101110100000010011100111011000101121211111112112222112121211112112212112222211111121211111112111122111111111111111111111", "positions_angstrom": [[3.684, 1.085, 10.207], [4.858, 1.587, 7.946], [3.166, 7.73, 10.215], [4.294, 5.002, 7.024], [2.767, 0.026, 11.049], [1.064, 2.291, 12.297], [9.475, 6.625, 11.73], [9.667, 4.363, 6.429], [8.791, 8.791, 8.572], [1.067, 1.889, 13.833], [9.619, 6.216, 8.092], [8.195, 3.984, 7.05], [2.338, 9.15, 10.252], [8.882, 0.385, 5.478], [7.023, 5.058, 6.693], [5.538, 2.234, 13.696], [2.601, 3.229, 6.213], [9.899, 7.494, 10.428], [6.006, 10.001, 12.608], [2.325, 1.642, 6.314], [5.745, 5.769, 14.953], [7.65, 1.052, 6.323], [8.923, 0.298, 12.756], [9.894, 7.629, 8.828], [1.503, 0.912, 11.486], [5.708, 5.776, 7.281], [1.197, 8.036, 6.553], [0.563, 7.435, 14.928], [0.794, 8.129, 8.15], [0.125, 5.529, 6.998], [4.488, 8.051, 11.138], [8.999, 10.402, 8.578], [2.305, 1.253, 7.917], [0.197, 5.597, 12.075], [0.942, 1.291, 5.571], [7.701, 0.554, 7.875], [5.988, 5.991, 8.869], [3.509, 1.893, 8.824], [4.287, 8.309, 14.063], [2.367, 6.374, 10.696], [1.815, 5.344, 11.894], [0.524, 9.231, 5.7], [4.83, 8.9, 12.556], [4.558, 2.197, 14.972], [5.486, 2.531, 16.32], [8.339, 3.732, 8.646], [9.728, 9.587, 16.792], [3.242, 3.494, 8.833], [4.696, 9.592, 7.39], [5.389, 7.23, 6.62], [7.774, 2.646, 6.27], [4.857, 0.524, 6.688], [4.173, 8.086, 7.297], [8.131, 5.782, 11.476], [3.883, 7.493, 8.791], [3.593, 0.827, 5.705], [5.645, 7.211, 14.288], [0.751, 10.137, 16.585], [9.502, 7.637, 14.604], [1.544, 5.079, 7.658], [6.196, 0.616, 5.79], [3.821, 0.687, 15.059], [1.876, 3.682, 11.814], [8.234, 2.236, 14.951], [0.556, 6.672, 5.932], [9.133, 0.495, 10.078], [2.562, 5.677, 16.675], [10.387, 0.167, 6.058], [2.803, 8.039, 6.436], [2.924, 4.26, 7.428], [8.951, 1.296, 11.494], [10.269, 0.291, 7.668], [5.039, 2.791, 21.143], [8.465, 0.988, 21.662], [6.105, 4.513, 22.699], [0.418, 4.384, 15.25], [1.83, 6.259, 23.676], [4.949, 6.243, 21.336], [6.257, 8.099, 15.538], [1.253, 5.758, 20.284], [6.807, 6.441, 16.746], [2.27, 4.866, 14.954], [3.18, 1.084, 19.921], [8.492, 7.96, 21.651], [9.515, 1.01, 23.453], [7.603, 2.884, 20.176], [9.622, 8.408, 17.915], [6.103, 1.012, 22.706], [8.301, 2.76, 23.8], [3.16, 8.011, 23.637], [6.993, 6.265, 22.08], [4.136, 8.247, 19.499], [6.769, 8.09, 18.141], [1.83, 9.756, 23.679], [4.094, 8.06, 21.75], [6.994, 2.761, 22.081], [1.529, 2.401, 19.814], [8.299, 6.254, 23.796], [7.312, 6.133, 20.096], [1.811, 6.949, 18.892], [6.616, 1.0, 18.574], [7.659, 9.668, 20.024], [9.517, 4.511, 23.441], [8.554, 6.469, 15.249], [7.097, 0.93, 13.535], [3.156, 1.008, 23.627], [0.079, 2.752, 22.737], [2.775, 9.722, 21.869], [6.994, 9.762, 22.084], [8.565, 4.589, 21.694], [2.48, 6.427, 21.768], [8.299, 9.756, 23.806], [0.078, 6.258, 22.74], [0.077, 9.756, 22.749], [6.103, 8.012, 22.708], [0.79, 4.506, 24.513], [4.081, 4.484, 21.782], [4.0, 1.018, 21.776], [5.724, 9.615, 19.024], [8.673, 4.522, 19.5], [3.614, 6.854, 17.941], [2.883, 4.458, 19.997], [9.516, 8.011, 23.449], [7.337, 1.726, 16.672], [3.158, 4.512, 23.625], [9.883, 6.374, 19.767], [0.19, 4.027, 19.76], [4.552, 10.43, 17.651], [6.58, 0.218, 15.455], [7.528, 2.081, 11.73], [4.842, 9.658, 15.841], [5.21, 9.853, 21.046], [0.79, 1.011, 24.522], [8.553, 1.171, 19.475], [3.362, 3.268, 14.993], [6.097, 7.487, 12.777], [0.063, 1.076, 19.624], [1.829, 2.757, 23.674], [0.789, 8.005, 24.521], [8.288, 5.592, 17.795], [8.414, 7.735, 19.486], [2.025, 2.381, 17.957], [5.258, 5.72, 17.744], [2.534, 2.692, 21.818], [0.122, 6.227, 17.041], [3.496, 8.35, 16.692], [2.359, 10.073, 18.317], [6.638, 7.326, 10.483], [2.614, 5.779, 13.207], [6.86, 3.928, 10.245], [8.656, 2.813, 17.989], [3.468, 9.957, 12.396], [1.564, 9.825, 14.232], [9.292, 7.665, 12.969], [4.447, 2.893, 18.469], [8.841, 0.343, 17.337], [10.044, 2.518, 11.705], [9.15, 9.095, 15.322], [8.914, 4.256, 13.803], [0.289, 2.156, 16.271]]}, "structure_after_r2SCAN": {"cell_angstrom": [10.5, 10.5, 30.0], "elements": "O O Si O Si Si Si O O O O Si O O O O O O O Si O Si O Si O Si Si O O Si O Si O O O O O Si O O Si O Si Si O O Si O O O O Si Si O O O Si O Si O O O O O O O O Si O Si Si O O O O O Hf O O Hf Hf Hf O O Hf O O O O O Hf O O Hf Hf Hf Hf O O O O O Hf O Hf O O O Hf O O O O O O O Hf Hf Hf Hf Hf O Hf Hf O O O O O O Hf O O Hf O O O Hf O O Hf O O O Sr O Ca Ca O Sr O O Sr O Sr O O O Sr Sr", "tags": "1010111001001001011010101001001001000011101110100000010011100111011000101121211111112112222112121211112112212112222211111121211111112111122111111111111111111111", "positions_angstrom": [[3.68, 1.095, 10.208], [4.858, 1.587, 7.946], [3.151, 7.761, 10.198], [4.294, 5.002, 7.024], [2.754, 0.048, 11.043], [1.044, 2.368, 12.234], [9.515, 6.71, 11.73], [9.667, 4.363, 6.429], [8.791, 8.791, 8.572], [1.024, 2.04, 13.789], [9.619, 6.216, 8.092], [8.195, 3.984, 7.05], [2.328, 9.184, 10.233], [8.882, 0.385, 5.478], [7.023, 5.058, 6.693], [5.553, 2.335, 13.609], [2.601, 3.229, 6.213], [9.973, 7.538, 10.422], [5.979, 10.083, 12.608], [2.325, 1.642, 6.314], [5.93, 5.865, 14.888], [7.65, 1.052, 6.323], [8.936, 0.377, 12.73], [9.894, 7.629, 8.828], [1.504, 0.94, 11.509], [5.708, 5.776, 7.281], [1.197, 8.036, 6.553], [0.697, 7.604, 14.852], [0.794, 8.129, 8.15], [0.125, 5.529, 6.998], [4.474, 8.076, 11.126], [8.999, 10.402, 8.578], [2.305, 1.253, 7.917], [0.219, 5.668, 12.114], [0.942, 1.291, 5.571], [7.701, 0.554, 7.875], [5.988, 5.991, 8.869], [3.509, 1.893, 8.824], [4.354, 8.323, 14.031], [2.341, 6.411, 10.653], [1.823, 5.385, 11.855], [0.524, 9.231, 5.7], [4.838, 8.944, 12.522], [4.593, 2.288, 14.9], [5.535, 2.625, 16.233], [8.339, 3.732, 8.646], [9.847, 9.751, 16.76], [3.242, 3.494, 8.833], [4.696, 9.592, 7.39], [5.389, 7.23, 6.62], [7.774, 2.646, 6.27], [4.857, 0.524, 6.688], [4.173, 8.086, 7.297], [8.164, 5.884, 11.472], [3.883, 7.493, 8.791], [3.593, 0.827, 5.705], [5.757, 7.301, 14.222], [0.869, 10.301, 16.572], [9.626, 7.788, 14.565], [1.544, 5.079, 7.658], [6.196, 0.616, 5.79], [3.879, 0.77, 14.988], [1.864, 3.732, 11.718], [8.243, 2.37, 14.856], [0.556, 6.672, 5.932], [9.151, 0.48, 10.07], [2.704, 5.776, 16.638], [10.387, 0.167, 6.058], [2.803, 8.039, 6.436], [2.924, 4.26, 7.428], [8.953, 1.342, 11.439], [10.269, 0.291, 7.668], [5.15, 2.943, 21.071], [8.572, 1.146, 21.581], [6.212, 4.67, 22.623], [0.505, 4.539, 15.249], [1.937, 6.416, 23.6], [5.062, 6.398, 21.272], [6.375, 8.224, 15.438], [1.36, 5.928, 20.221], [6.939, 6.608, 16.69], [2.358, 4.972, 14.919], [3.28, 1.225, 19.836], [8.598, 8.125, 21.578], [9.622, 1.167, 23.378], [7.71, 3.046, 20.097], [9.758, 8.582, 17.887], [6.21, 1.169, 22.63], [8.408, 2.917, 23.725], [3.266, 8.168, 23.562], [7.1, 6.422, 22.005], [4.246, 8.385, 19.441], [6.873, 8.249, 18.052], [1.937, 9.913, 23.604], [4.207, 8.212, 21.688], [7.1, 2.918, 22.006], [1.662, 2.578, 19.717], [8.406, 6.412, 23.72], [7.41, 6.285, 20.032], [1.925, 7.11, 18.832], [6.693, 1.157, 18.505], [7.753, 9.822, 19.949], [9.624, 4.668, 23.365], [8.705, 6.625, 15.243], [7.11, 1.021, 13.477], [3.262, 1.165, 23.551], [0.185, 2.91, 22.662], [2.868, 9.876, 21.791], [7.1, 9.919, 22.008], [8.678, 4.74, 21.62], [2.598, 6.588, 21.7], [8.406, 9.913, 23.731], [0.184, 6.415, 22.664], [0.184, 9.913, 22.673], [6.21, 8.169, 22.632], [0.897, 4.663, 24.438], [4.191, 4.64, 21.715], [4.104, 1.172, 21.7], [5.826, 9.762, 18.951], [8.796, 4.68, 19.432], [3.751, 6.935, 17.914], [3.006, 4.627, 19.922], [9.622, 8.168, 23.374], [7.403, 1.857, 16.59], [3.264, 4.669, 23.55], [10.0, 6.55, 19.748], [0.313, 4.205, 19.65], [4.652, 10.524, 17.565], [6.65, 0.326, 15.407], [7.518, 2.096, 11.632], [4.921, 9.753, 15.759], [5.311, 10.009, 20.978], [0.897, 1.168, 24.447], [8.635, 1.33, 19.398], [3.38, 3.338, 14.939], [6.166, 7.577, 12.699], [0.153, 1.302, 19.505], [1.936, 2.914, 23.598], [0.896, 8.162, 24.445], [8.44, 5.84, 17.779], [8.525, 7.874, 19.412], [2.171, 2.602, 17.879], [5.417, 5.827, 17.686], [2.646, 2.853, 21.742], [0.266, 6.401, 16.991], [3.653, 8.406, 16.668], [2.481, 10.118, 18.309], [6.643, 7.378, 10.446], [2.691, 5.796, 13.132], [6.868, 3.99, 10.255], [8.707, 2.998, 17.884], [3.457, 9.972, 12.384], [1.567, 10.018, 14.18], [9.356, 7.782, 12.943], [4.589, 3.061, 18.402], [8.936, 0.501, 17.275], [10.043, 2.567, 11.602], [9.289, 9.25, 15.285], [8.973, 4.412, 13.833], [0.383, 2.318, 16.277]]}, "run_times": ["melt and quench of 2 cells with the learned potential PET-MAD, 64 runs (160 atoms): 2,532 to 5,174 s each on 4 vCPUs (AMD EPYC, Intel Xeon).", "r²SCAN relaxation, 127 runs (160 atoms): 103 to 1,049 s each on 16 vCPUs (AMD EPYC, Intel Xeon).", "HSE06 single point, 4 runs (160 atoms): 415 to 643 s each on 16 vCPUs (AMD EPYC)."]}